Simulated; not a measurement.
{"material": "amorphous Hf₀.₉Mg₀.₁O₁.₃₈N₀.₃₅ on SiGe", "family": "amorphous insulators on silicon, germanium and other cubic channels", "design": {"channel": "SiGe", "host": "Hf", "guest": "Mg", "share": 0.1, "nitrogen": 0.2}, "what": "one cell of amorphous Hf₀.₉Mg₀.₁O₁.₃₈N₀.₃₅", "formula": "Hf36Mg4N14O55", "method": "Quenched from the melt with the learned potential PET-MAD, which also gave the vibrations, and relaxed with its cell in r²SCAN (our DFT code). The gap with vibrations is from one snapshot, so its difference from the gap at rest is noisy. A gap is at Γ. It passes over one filled level for every 20 anions, and up to as many empty ones that are spread over fewer than ten atoms. The optical permittivity is from r²SCAN in VASP.", "check_against_measurements": {"summary": "This method failed its check, against internal photoemission from one group on 12 channels and photoemission from seven groups on silicon. Between channels, a change in the insulator's conduction edge over the channel's valence edge was 0.68 eV off (root mean square), where 0.5 was allowed and predicting no change gives 0.70. A change of insulator was 0.69 eV off for electrons, against 0.64, and 0.87 for holes, against 0.92. Without silica, both were about twice as far off as predicting no change. Against internal photoemission, the conduction edges of insulators other than silica lay 0.5 eV too low on silicon, on average, and 0.5 eV too high on germanium. Barriers for holes were 0.7 eV too high on average, and Al₂O₃'s and HfO₂'s on silicon 0.9 to 2.3 eV too high. Nine of the alloy channels weren't compared, SiGe among them. The channel's gap, which the barrier for electrons subtracts, is unchecked, as are the density, the permittivity and the bonds.", "properties": {}}, "caveats": ["By our own rule, a cell is partly crystallised if its cations' strongest Bragg peak is over half a perfect crystal's. Glassy ones have 0.15 to 0.4 of it, and some lie between.", "The hybrid's gaps of these glasses can miss those of real films by about 2 eV either way. Silica's is 9.9 eV against a measured 8.9 (Afanas'ev and Stesmans, 2000)."], "quench_ps": 14.1, "partly_crystallised": false, "density_g_cm3": 9.341, "optical_permittivity_zz": 4.827, "gap_ev": {"r2scan": 3.66, "hse06": 4.561, "dielectric_dependent_pbe0": 4.954, "dielectric_dependent_pbe0_with_vibrations": 4.735}, "cations": {"Hf": {"anions_around": 6.333, "median_bond_angstrom": 2.138}, "Mg": {"anions_around": 5.25, "median_bond_angstrom": 2.136}}, "largest_force_left_ev_angstrom": 0.045, "structure_from_learned_potential": {"lattice_angstrom": [[11.042, 0.0, 0.0], [0.0, 11.042, 0.0], [0.0, 0.0, 11.042]], "sites_fractional": [["Hf", 0.2035, 0.302, 0.0025], ["O", 0.263, 0.1333, 0.9897], ["Hf", 0.3987, 0.4698, 0.8461], ["O", 0.4926, 0.5668, 0.7009], ["O", 0.5159, 0.5696, 0.9586], ["O", 0.8056, 0.5061, 0.3179], ["O", 0.2297, 0.2927, 0.6253], ["O", 0.0226, 0.3759, 0.6683], ["O", 0.3308, 0.5753, 0.2635], ["Hf", 0.8774, 0.2611, 0.9743], ["O", 0.1339, 0.1573, 0.1733], ["O", 0.2804, 0.6123, 0.7994], ["O", 0.2427, 0.1034, 0.7684], ["O", 0.9152, 0.067, 0.0505], ["Hf", 0.8565, 0.0096, 0.7483], ["Hf", 0.5448, 0.977, 0.6529], ["O", 0.5861, 0.5332, 0.4773], ["O", 0.196, 0.4108, 0.1472], ["Hf", 0.5564, 0.9199, 0.1849], ["Hf", 0.6944, 0.5721, 0.6506], ["Mg", 0.6793, 0.4825, 0.9298], ["O", 0.9834, 0.3148, 0.4272], ["O", 0.2934, 0.6761, 0.0556], ["O", 0.2206, 0.2773, 0.3814], ["O", 0.448, 0.0132, 0.0664], ["O", 0.1596, 0.7324, 0.2754], ["O", 0.2224, 0.3988, 0.8459], ["Hf", 0.9507, 0.4215, 0.2586], ["O", 0.4443, 0.7976, 0.28], ["Hf", 0.5197, 0.278, 0.0936], ["O", 0.6228, 0.3156, 0.9393], ["O", 0.5289, 0.8194, 0.764], ["N", 0.1334, 0.5746, 0.584], ["O", 0.6131, 0.6192, 0.2606], ["Hf", 0.1386, 0.3999, 0.5046], ["Hf", 0.9125, 0.6191, 0.9538], ["Hf", 0.9829, 0.7086, 0.5784], ["O", 0.7318, 0.0521, 0.3829], ["O", 0.4615, 0.037, 0.3117], ["O", 0.3143, 0.473, 0.4687], ["O", 0.8538, 0.5292, 0.574], ["Hf", 0.0514, 0.8611, 0.3418], ["O", 0.7234, 0.3023, 0.4371], ["Hf", 0.1116, 0.5225, 0.7605], ["Mg", 0.0834, 0.0648, 0.9835], ["N", 0.1324, 0.8079, 0.5104], ["N", 0.488, 0.0887, 0.8025], ["O", 0.9048, 0.8706, 0.6276], ["N", 0.3832, 0.7316, 0.5094], ["Hf", 0.1531, 0.5893, 0.1557], ["Hf", 0.1862, 0.7686, 0.9351], ["N", 0.5476, 0.1614, 0.5887], ["Hf", 0.3672, 0.1793, 0.6597], ["Hf", 0.2293, 0.6476, 0.4343], ["Hf", 0.0791, 0.1978, 0.7186], ["N", 0.5085, 0.4345, 0.1798], ["O", 0.2128, 0.9242, 0.0326], ["Hf", 0.863, 0.889, 0.0386], ["Hf", 0.3495, 0.0044, 0.8946], ["O", 0.982, 0.6469, 0.768], ["Hf", 0.6335, 0.4346, 0.3267], ["N", 0.2131, 0.9876, 0.3306], ["O", 0.1089, 0.5052, 0.3423], ["Hf", 0.4623, 0.6272, 0.1358], ["Hf", 0.7702, 0.8855, 0.4766], ["N", 0.8806, 0.2812, 0.1622], ["N", 0.0455, 0.2445, 0.9109], ["O", 0.957, 0.0367, 0.3297], ["Hf", 0.6191, 0.2297, 0.7721], ["Hf", 0.5584, 0.7148, 0.4164], ["O", 0.9346, 0.8347, 0.1955], ["O", 0.388, 0.3433, 0.9773], ["Hf", 0.2897, 0.0639, 0.171], ["O", 0.7028, 0.377, 0.6855], ["O", 0.7647, 0.8985, 0.8724], ["O", 0.4872, 0.3267, 0.4], ["Hf", 0.1053, 0.1361, 0.3751], ["Hf", 0.3838, 0.7268, 0.6982], ["Mg", 0.1664, 0.9487, 0.6539], ["Hf", 0.3602, 0.9114, 0.4215], ["Hf", 0.8194, 0.1135, 0.2228], ["Hf", 0.8221, 0.6863, 0.2413], ["O", 0.6415, 0.2132, 0.222], ["O", 0.8981, 0.1788, 0.6524], ["N", 0.2755, 0.8542, 0.7949], ["O", 0.1091, 0.0964, 0.5547], ["Hf", 0.8498, 0.3384, 0.5688], ["O", 0.6889, 0.8203, 0.3146], ["N", 0.9026, 0.7562, 0.4127], ["Hf", 0.5874, 0.162, 0.4082], ["N", 0.7755, 0.7177, 0.0511], ["N", 0.9629, 0.5765, 0.1504], ["O", 0.5367, 0.7858, 0.0592], ["O", 0.37, 0.2293, 0.1901], ["Hf", 0.3391, 0.3883, 0.2929], ["O", 0.7722, 0.1556, 0.8476], ["O", 0.5517, 0.9029, 0.4829], ["O", 0.8541, 0.4414, 0.9449], ["O", 0.4534, 0.3378, 0.7253], ["Mg", 0.4612, 0.4346, 0.5617], ["O", 0.0037, 0.8051, 0.9549], ["O", 0.718, 0.9846, 0.1316], ["Hf", 0.6489, 0.7564, 0.9075], ["O", 0.1018, 0.5875, 0.9578], ["O", 0.0312, 0.0221, 0.793], ["O", 0.3561, 0.0008, 0.5815], ["O", 0.6872, 0.7326, 0.554], ["O", 0.7191, 0.9918, 0.629], ["N", 0.7344, 0.6224, 0.8214]]}, "structure_after_r2scan": {"lattice_angstrom": [[11.123, 0.05, -0.208], [0.05, 11.186, -0.026], [-0.208, -0.026, 10.861]], "sites_fractional": [["Hf", 0.2096, 0.2969, 0.0039], ["O", 0.2647, 0.128, 0.9866], ["Hf", 0.3944, 0.467, 0.8434], ["O", 0.4907, 0.5659, 0.7037], ["O", 0.5095, 0.5627, 0.9611], ["O", 0.8017, 0.5063, 0.3111], ["O", 0.2265, 0.2905, 0.6283], ["O", 0.0236, 0.3759, 0.6693], ["O", 0.3321, 0.5753, 0.2687], ["Hf", 0.8803, 0.264, 0.9719], ["O", 0.1389, 0.1566, 0.1677], ["O", 0.2778, 0.6105, 0.7973], ["O", 0.2456, 0.1005, 0.7617], ["O", 0.9131, 0.0678, 0.0488], ["Hf", 0.86, 0.0134, 0.7509], ["Hf", 0.5465, 0.9753, 0.6544], ["O", 0.5838, 0.5342, 0.4809], ["O", 0.2053, 0.4152, 0.141], ["Hf", 0.5606, 0.9152, 0.187], ["Hf", 0.6966, 0.5703, 0.6509], ["Mg", 0.6771, 0.483, 0.9297], ["O", 0.9809, 0.3203, 0.427], ["O", 0.2901, 0.679, 0.0586], ["O", 0.2202, 0.2774, 0.3797], ["O", 0.4477, 0.0065, 0.0664], ["O", 0.1569, 0.7306, 0.279], ["O", 0.2182, 0.4024, 0.8501], ["Hf", 0.9469, 0.4231, 0.2585], ["O", 0.4445, 0.7984, 0.2784], ["Hf", 0.5183, 0.2799, 0.0919], ["O", 0.6241, 0.3178, 0.9413], ["O", 0.5242, 0.8224, 0.7664], ["N", 0.1288, 0.5742, 0.5816], ["O", 0.6078, 0.6186, 0.2634], ["Hf", 0.1381, 0.3992, 0.5054], ["Hf", 0.9088, 0.6208, 0.9528], ["Hf", 0.9898, 0.7195, 0.5806], ["O", 0.7305, 0.0507, 0.3839], ["O", 0.4598, 0.0355, 0.3107], ["O", 0.3125, 0.4712, 0.4744], ["O", 0.8481, 0.5221, 0.5753], ["Hf", 0.0556, 0.8643, 0.3432], ["O", 0.7239, 0.3018, 0.4352], ["Hf", 0.1079, 0.5241, 0.7623], ["Mg", 0.0834, 0.0673, 0.9889], ["N", 0.1369, 0.8103, 0.5155], ["N", 0.488, 0.0901, 0.8034], ["O", 0.9083, 0.8783, 0.6279], ["N", 0.3841, 0.7312, 0.5095], ["Hf", 0.1521, 0.5884, 0.1543], ["Hf", 0.1817, 0.7743, 0.9372], ["N", 0.5471, 0.1577, 0.5869], ["Hf", 0.3667, 0.1774, 0.6557], ["Hf", 0.2296, 0.6443, 0.4365], ["Hf", 0.0806, 0.1975, 0.7183], ["N", 0.5042, 0.4342, 0.1806], ["O", 0.2108, 0.9249, 0.036], ["Hf", 0.8656, 0.8916, 0.0401], ["Hf", 0.3522, 0.0031, 0.8918], ["O", 0.9796, 0.6498, 0.7654], ["Hf", 0.6314, 0.4377, 0.3288], ["N", 0.2132, 0.9871, 0.3283], ["O", 0.1128, 0.4996, 0.3365], ["Hf", 0.4585, 0.6272, 0.1357], ["Hf", 0.7686, 0.885, 0.4788], ["N", 0.8801, 0.2802, 0.1626], ["N", 0.0474, 0.2446, 0.912], ["O", 0.9579, 0.04, 0.3244], ["Hf", 0.6174, 0.2313, 0.7724], ["Hf", 0.5573, 0.7134, 0.4185], ["O", 0.9367, 0.833, 0.1989], ["O", 0.3892, 0.3328, 0.9668], ["Hf", 0.296, 0.0621, 0.1703], ["O", 0.7004, 0.3759, 0.6851], ["O", 0.7655, 0.8998, 0.8705], ["O", 0.4887, 0.3285, 0.4019], ["Hf", 0.107, 0.1374, 0.3667], ["Hf", 0.3817, 0.724, 0.7013], ["Mg", 0.1707, 0.9524, 0.6526], ["Hf", 0.3618, 0.9086, 0.4192], ["Hf", 0.8156, 0.1146, 0.2214], ["Hf", 0.8254, 0.687, 0.242], ["O", 0.641, 0.2104, 0.2188], ["O", 0.9005, 0.1785, 0.6535], ["N", 0.2746, 0.852, 0.797], ["O", 0.1096, 0.0968, 0.5488], ["Hf", 0.8499, 0.3389, 0.5715], ["O", 0.6874, 0.8175, 0.3141], ["N", 0.9036, 0.7583, 0.4147], ["Hf", 0.5888, 0.1642, 0.4072], ["N", 0.7779, 0.7229, 0.0523], ["N", 0.9618, 0.5781, 0.1509], ["O", 0.5393, 0.7815, 0.0599], ["O", 0.3689, 0.2316, 0.1852], ["Hf", 0.3371, 0.3889, 0.2942], ["O", 0.7728, 0.1581, 0.8456], ["O", 0.5533, 0.8973, 0.4841], ["O", 0.855, 0.4422, 0.9431], ["O", 0.4512, 0.3364, 0.721], ["Mg", 0.4641, 0.4354, 0.5636], ["O", 0.0003, 0.8061, 0.9554], ["O", 0.7187, 0.9818, 0.1315], ["Hf", 0.6514, 0.7613, 0.9088], ["O", 0.0989, 0.5921, 0.9592], ["O", 0.0355, 0.0243, 0.7964], ["O", 0.3601, 0.9988, 0.5797], ["O", 0.6918, 0.7301, 0.556], ["O", 0.7188, 0.9899, 0.6315], ["N", 0.7324, 0.6241, 0.8264]]}, "run_times": ["r²SCAN and HSE06 on the channel's crystal in our DFT code (8 atoms): 40 s on 16 vCPUs (AMD EPYC).", "melt, quench and vibrations of the glass with PET-MAD, 6 runs (109 atoms): 1,259 to 2,112 s each on 4 vCPUs (AMD EPYC, Intel Xeon).", "r²SCAN relaxation of the glass in our DFT code, 6 runs (109 atoms): 216 to 1,172 s each on 16 vCPUs (AMD EPYC, Intel Xeon).", "levels of the glass in our DFT code, once with HSE06 and twice with dielectric-dependent PBE0, 6 runs (109 atoms): 766 to 1,844 s each on 16 vCPUs (Intel Xeon).", "melt and quench of the insulator on the channel with PET-MAD, 10 runs (223 atoms): 515 to 1,084 s each on 16 vCPUs (AMD EPYC, Intel Xeon).", "r²SCAN relaxation of the stack in our DFT code, 10 runs (223 atoms): 177 to 612 s each on 16 vCPUs (AMD EPYC, Intel Xeon)."]}